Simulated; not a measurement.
{"formula": "HoAuSn", "space_group": "F-43m", "property": "vacancy", "of": {"defect": "Ho vacancy", "charge": 0}, "method": {"name": "r²SCAN supercell, relaxed in a fixed cell", "program": "our DFT code", "known_error": "In 25 pure metals the vacancy's energy was 0.3 eV from the measured one on average and up to 1.1 eV off, and five vacancies other than O's in compounds with a gap were 0.2 to 1.1 eV too low; no alloy or metallic compound was checked, and of magnetic compounds only two oxides, whose O vacancies were 0.3 and 0.9 eV too high."}, "notes": ["It is in a supercell of 60 atoms that repeats every 12.5 Å.", "The 4f electrons of Ho are held in the core, so a vacancy's electrons or holes can't change their number here. If they do in the real crystal, the vacancy takes less energy.", "In the compound the chemical potential of Ho is at most its element's, and wherever it is lower, the vacancy costs less by as much.", "This functional tends to spread holes that may really be localised, with a distortion and a deep level, and no starting structure was made to localise a single one.", "Only the neutral defect was calculated, though in a crystal with a gap a charged one may cost less.", "The values leave out spin–orbit coupling.", "The remaining notes are on the crystal's structure and ground state.", "Ho is calculated as trivalent, with its 4f electrons held in the core, so their moment and levels are left out. Its PAW file is pslibrary's, regenerated with an added f projector that was set by agreement with VASP.", "In an intermetallic compound, boride, carbide or silicide of a transition metal, the gap in r²SCAN can be too wide as well as too narrow.", "With spin–orbit coupling a gap in r²SCAN is usually too narrow, so it needn't be nearer the real one than the gap without.", "The ground state's values with spin–orbit coupling are our DFT code's without it, plus the changes that VASP finds in r²SCAN, since our DFT code can't add it with our PAW files that hold 4f electrons in the core."], "caution": "Some of these results are doubtful; see the notes after them.", "values": {"formation_energy_with_its_atom_put_in_its_element_eV": 3.69, "the_same_with_no_atom_moved_eV": 3.96, "element_as": "hcp Ho (space group P6_3/mmc; taken without spin, though weak 5d moments would lower that metal by about 20 meV per atom in r²SCAN with 4f frozen)", "change_of_net_moment_without_4f_moments_muB": null}, "structure": {"cell": {"a": 6.657}, "sites": [["Ho", "4a", 0, 0, 0], ["Au", "4c", 0.25, 0.25, 0.25], ["Sn", "4b", 0.5, 0.5, 0.5]], "relaxed_in": "r²SCAN", "starting_structure": "a measured one from the Crystallography Open Database"}, "ground_state": {"method": "r²SCAN", "program": "our DFT code", "energy_above_hull_meV_per_atom": 0, "magnetic_order_without_4f_moments": "none"}, "notes_on_the_results": {"notes": ["Relaxing moves the nearest atoms: 4 Au by 0.03 Å inwards; 6 Sn by 0.09 Å inwards.", "It has no moment in this cell, where both spins share an odd number of electrons equally, though a lone vacancy would have at least one unpaired. The crystal's gap in r²SCAN is 0.13 eV, and the vacancy leaves 3.0 holes in the valence band or near it. Electrons or holes crowd the band of so small a cell, and an estimate of that, 0.49 eV, has been taken off the energy. Even so, the vacancy's energy can lie 0.5 eV from a lone one's.", "A learned potential (PET-OMat) gave DFT its first guess, and found no other low minimum by pushing the atoms around this vacancy."]}, "run_times": {"this_property": ["The learned potential PET-OMat, relaxations of a supercell with a vacancy (59 atoms, 1 defect position): 23 s on 16 vCPUs (AMD EPYC).", "Our DFT code, r²SCAN relaxation in a fixed cell, 2 runs (2×2×2 k-mesh, 4 steps): 23 s (60 atoms) and 62 s (59 atoms) on 16 vCPUs (Intel Xeon).", "Our DFT code, r²SCAN single point, 4 runs (59 atoms): from 30 s (2×2×2 k-mesh) to 60 s (3×3×3 k-mesh) on 16 vCPUs (Intel Xeon), summing to 3.3 min.", "Our DFT code, r²SCAN single point, 2 runs (3 atoms): 9 s (160 k-points) and 15 s (540 k-points) on 4 vCPUs (Intel Xeon).", "Together these used 83 vCPU-minutes.", "Its runs, timed or not, include those on the perfect crystal, but not any shared ones behind its element's energy."]}}